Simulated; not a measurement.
{"formula": "CsKPuCl6", "space_group": "P-31c", "property": "band gap", "method": {"name": "HSE06, without phonons or spin–orbit coupling", "program": "dft", "known_error": "We have no test on such magnets, and in our tests on four magnetic dioxides of actinides HSE06 missed the measured gap by 0.3 eV on average."}, "notes": ["Spin–orbit coupling, which is left out, splits a partly filled f shell, and may change this gap markedly.", "The remaining notes are on the crystal's structure and ground state.", "A partly filled 5f shell has several states in r²SCAN, and a calculation can end in one that is up to 0.1 eV per atom above the lowest, with another gap and another ranking of the magnetic orders.", "r²SCAN puts the filled 5f levels of plutonium too high and the empty ones too low, so the real gap may be much wider than r²SCAN's, as it was by 1.5 to 2 eV in our tests of three dioxides.", "r²SCAN+rVV10 can choose the wrong magnetic order, or give one to a crystal that really has none."], "caution": "The crystal's structure or ground state is in some doubt; see the notes after the results.", "values": {"band_gap_eV": 2.96, "gap_type": "direct", "valence_top_at": "Γ", "conduction_bottom_at": "Γ", "least_direct_gap_eV": 2.96, "band_gap_with_spin_orbit_eV": null}, "structure": {"cell": {"a": 7.783, "c": 12.738}, "sites": [["Cs", "2b", 0, 0, 0], ["K", "2c", "1/3", "2/3", 0.25], ["Pu", "2d", "2/3", "1/3", 0.25], ["Cl", "12i", 0.0487, 0.401, 0.6341]], "relaxed_in": "r²SCAN+rVV10", "starting_structure": "a calculated one from the Alexandria database"}, "ground_state": {"method": "r²SCAN+rVV10", "program": "dft", "energy_above_hull_meV_per_atom": 62, "band_gap_eV": 1.27, "band_gap_with_spin_orbit_eV": 1.16, "magnetic_order": "ferromagnetic", "kind_of_order_is_decided_in_this_method": false}, "notes_on_the_results": {"notes": ["Both edges belong to the majority spin.", "The conduction bands are as low at M, to within 0.01 eV.", "HSE06 with spin–orbit coupling isn't set up here for magnets. The change that the coupling makes in r²SCAN+rVV10 would leave a gap of 2.85 eV, but what it does to this partly filled shell there needn't hold in HSE06.", "The remaining notes are on the crystal's structure and ground state.", "The ground state's moments on plutonium are the spins alone, without the orbital moments that spin–orbit coupling brings. The real moments on plutonium, and their order, may be quite different, or they may vanish.", "The magnetic order is undecided, since the lowest states are too close to rank with confidence.", "A distortion to a lower symmetry strains the crystal by up to 1.8% and shifts atoms by up to 0.05 Å, which is averaged out in the structure that is given.", "The magnetic order is in doubt, since the runs that ranked the orders may have filled the orbitals differently."]}, "run_times": {"this_property": ["HSE06 single point with band energies, 2 runs (18 atoms, 12 k-points, bands at 3 k-points, spin-polarised): 7.3 to 9.7 min each on 32 vCPUs (Intel Xeon).", "PBEsol+U single point, 2 runs (18 atoms, 4 k-points, spin-polarised): 29 to 33 s each on 4 vCPUs (Intel Xeon).", "PBEsol+U search for the lowest filling of the orbitals (18 atoms, 4 k-points, spin-polarised, light settings): 5.8 min on 4 vCPUs (Intel Xeon).", "Together these used 9.5 vCPU-hours."]}}